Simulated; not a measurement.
{"formula": "ScPO4", "space_group": "I4_1/amd", "property": "relaxed structure and ground state", "method": {"name": "r²SCAN", "program": "dft", "in_general": "The crystal is relaxed with density functional theory in a plane-wave PAW code, using r²SCAN, a meta-GGA functional, with spin. DFT starts from a learned potential's guess (PET-MAD or PET-OMat) where that lies near the starting structure, and from the starting structure too where the guess goes far. A few collinear magnetic orders are tried wherever a moment survives, and the relaxation keeps the starting symmetry unless such an order lowers it. All this is at 0 K, for perfectly ordered crystals, without zero-point energy, spin–orbit coupling, a Hubbard U or long-range dispersion forces."}, "values": {"volume_Å3_per_atom": 10.49, "density_g_per_cm3": 3.69, "formation_energy_eV_per_atom": -3.164, "cohesive_energy_eV_per_atom": 6.29, "band_gap_eV": 5.19, "least_direct_gap_eV": 5.42, "magnetic_order": "none"}, "structure": {"origin_choice": 2, "cell": {"a": 6.591, "c": 5.793}, "sites": [["Sc", "4a", 0, 0.75, 0.125], ["P", "4b", 0, 0.25, 0.375], ["O", "16h", 0, 0.0698, 0.2065]], "relaxed_in": "r²SCAN", "starting_structure": "a measured one from the Crystallography Open Database", "before_relaxation": {"space_group": "I4_1/amd", "origin_choice": 2, "cell": {"a": 6.589, "c": 5.806}, "sites": [["Sc", "4a", 0, 0.75, 0.125], ["P", "4b", 0, 0.25, 0.375], ["O", "16h", 0, 0.07, 0.2067]]}}, "measured": ["Measured at an unlisted temperature: a = 6.589 Å and c = 5.806 Å (Bernhard et al., American Mineralogist 83, 625, 1998; COD 9001949). The relaxed volume is 0.2% smaller. In the measured cell, the relaxed fractional coordinates put every atom within 0.01 Å of its measured place."], "notes_on_the_results": {"notes": ["Relaxed ScPO₄: space group I4_1/amd, 12 atoms in the primitive cell, 10.49 Å³ per atom, 3.69 g/cm³", "Neighbours: Sc has 8 O (4 at 2.16 and 4 at 2.26 Å) [distorted ScO₈ triangular dodecahedron]. P has 4 O at 1.54 Å. O has 1 P at 1.54 Å and 2 Sc at 2.16 and 2.26 Å. The shortest Sc–Sc distance is 3.60 Å.", "Formation energy: −3.164 eV per atom, from hcp Sc (space group P6_3/mmc, ferromagnetic in r²SCAN, unlike the real metal; the moments lower it by about 40 meV per atom), black P (space group Cmce; measured enthalpies usually start from red P or else from white P, which lies higher) and O₂ molecules.", "Magnetism: no moments survive from a start with parallel spins.", "Band gap (r²SCAN): 5.19 eV, indirect, from Γ to a point near k = (0.57, 0.43, 0.43). The least direct gap is 5.42 eV, at Γ. Here k is in the reciprocal axes of the conventional cell."]}, "run_times": {"this_calculation": ["r²SCAN single point, 2 runs (12 atoms): 8 s (7×7×7 k-mesh) and 9 s (72 k-points, spin-polarised) on 4 vCPUs (AMD EPYC).", "r²SCAN relaxation (12 atoms, 72 k-points, 6 steps): 7 s on 4 vCPUs (AMD EPYC).", "r²SCAN single point with band energies, 3 runs (12 atoms, 72 k-points): from 5 s (bands at 27 k-points) to 9 s (bands at 60 k-points) on 4 vCPUs (AMD EPYC), summing to 22 s.", "Together these used 3.1 vCPU-minutes."]}}